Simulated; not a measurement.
{"formula": "Sr2InGeSe5", "space_group": "Cmc2_1", "property": "band gap", "method": {"name": "HSE06, without phonons or spin–orbit coupling, but for the values that name the coupling", "program": "dft", "known_error": "In our tests HSE06 closed several narrow gaps, of up to 0.3 eV, and an optical one of 0.75 eV. A zero can also be false where the real crystal has a lower symmetry."}, "notes": ["The calculation keeps the crystal's symmetry, so it could miss a gap that needs orbitals or charges to order, or atoms to pair."], "structure": {"cell": {"a": 4.311, "b": 18.136, "c": 12.173}, "sites": [["Sr", "4a", 0, 0.1175, 0], ["Sr", "4a", 0, 0.1217, 0.3676], ["In", "4a", 0, 0.214, 0.6555], ["Ge", "4a", 0, 0.4366, 0.2402], ["Se", "4a", 0, 0.0468, 0.6479], ["Se", "4a", 0, 0.2912, 0.0111], ["Se", "4a", 0, 0.3112, 0.3133], ["Se", "4a", 0, 0.3577, 0.681], ["Se", "4a", 0, 0.4986, 0.4125]], "relaxed_in": "r²SCAN+rVV10", "starting_structure": "a calculated one from the Alexandria database"}, "values": {"band_gap_eV": 0.0, "band_gap_with_spin_orbit_eV": 0.0}, "ground_state": {"method": "r²SCAN+rVV10", "program": "dft", "energy_above_hull_meV_per_atom": 46, "band_gap_eV": 0.0, "magnetic_order": "none"}, "notes_on_the_results": {"notes": ["When HSE06 is made self-consistent with spin–orbit coupling, there is still no gap."]}, "run_times": {"this_property": ["HSE06 single point with band energies (18 atoms, 60 k-points, bands at 7 k-points): 78 s on 32 vCPUs (AMD EPYC).", "r²SCAN+SOC single point with band energies (18 atoms, 81 k-points, with a search for the band edges over many further k-points): 2.2 min on 16 vCPUs (AMD EPYC).", "HSE06+SOC single point with band energies (18 atoms, 60 k-points, bands at 4 k-points): 36 min on 8 vCPUs (AMD EPYC).", "r²SCAN single point (18 atoms, 24 k-points): 20 s on 4 vCPUs (AMD EPYC).", "r²SCAN single point (18 atoms, 180 k-points): 25 s on 16 vCPUs (AMD EPYC).", "r²SCAN single point with band energies (18 atoms, 120 k-points, bands at 118 k-points): 48 s on 16 vCPUs (AMD EPYC).", "Together these used 6.4 vCPU-hours."]}}